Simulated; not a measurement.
{"formula": "Ba2InSn", "space_group": "P2_1/m", "property": "electric field gradients and quadrupole couplings", "method": {"name": "r²SCAN", "program": "dft", "known_error": "In our tests on 74 crystals, none a known magnet or with a U, 83 quadrupole couplings lay typically 10% from the measured ones, but small ones can be far off, and in four salts with nearly degenerate d orbitals Fe's Mössbauer splittings were mostly 1.6 to 3 times too large."}, "notes": ["The gradients are for atoms at rest. Vzz is the tensor's principal value of largest size. A coupling is the size of eQVzz/h, for the isotope's tabulated quadrupole moment Q (Stone, IAEA, INDC(NDS)-0833, 2021). A site's number counts its element's sites in the structure's order.", "Spin–orbit coupling is left out, which can move the gradients at and beside In and Sn. In our tests it moved some heavy elements' by next to nothing, and Bi's in Bi₂Se₃ by over half.", "The gradients are those of the magnetic state, whose order, uneven filling of the orbitals or slight distortion can give a site a gradient or an asymmetry that the structure's symmetry forbids. Where it makes a site's atoms differ, the largest is given. An NQR line leaves out the hyperfine field of that order, which would split it.", "The remaining notes are on the crystal's structure and ground state.", "r²SCAN can choose the wrong magnetic order, or give one to a crystal that really has none."], "caution": "Some of these results are doubtful; see the notes after them.", "values": {"sites": {"Ba1": {"Vzz_1e21_V_per_m2": 0.84, "asymmetry": 0.14, "isotope": "137Ba", "quadrupole_coupling_size_MHz": 4.8, "highest_NQR_line_MHz": 2.41}, "Ba2": {"Vzz_1e21_V_per_m2": 0.36, "asymmetry": 0.81, "isotope": "137Ba", "quadrupole_coupling_size_MHz": 2.03, "highest_NQR_line_MHz": 1.12}, "In": {"Vzz_1e21_V_per_m2": -5.62, "asymmetry": 0.03, "Vzz_axis": "at 53° to its shortest bond (to Sn)", "isotope": "115In", "quadrupole_coupling_size_MHz": 105, "highest_NQR_line_MHz": 17.5}, "Sn": {"Vzz_1e21_V_per_m2": -9.54, "asymmetry": 0.76}}}, "structure": {"cell": {"a": 7.024, "b": 4.8, "c": 10.197, "beta": 107.7}, "sites": [["Ba", "2e", 0.2026, 0.25, 0.43], ["Ba", "2e", 0.7104, 0.25, 0.9314], ["In", "2e", 0.6434, 0.25, 0.2849], ["Sn", "2e", 0.1462, 0.25, 0.7853]], "relaxed_in": "r²SCAN", "starting_structure": "a calculated one from the Alexandria database"}, "ground_state": {"method": "r²SCAN", "program": "dft", "energy_above_hull_meV_per_atom": 17, "magnetic_order": "antiferromagnetic"}, "notes_on_the_results": {"notes": ["By Löwdin's projections, In's p orbital along the axis of Vzz holds 0.82 electrons, and the two across it 0.70 each on average. These counts move charge from anions to cations, so they compare only between sites with like neighbours, and to about 0.03 electron. In our tests an imbalance of under 0.2 electron followed the gradient poorly.", "Where the asymmetry is near 1, Vzz's sign and axis say little.", "The remaining notes are on the crystal's structure and ground state.", "In r²SCAN, a gap as narrow as this crystal's is often half the real one, or less."]}, "run_times": {"this_property": ["r²SCAN single point with electric field gradients (8 atoms, 120 k-points, spin-polarised): 45 s on 16 vCPUs (AMD EPYC).", "r²SCAN single point (8 atoms, 120 k-points, spin-polarised): 48 s on 16 vCPUs (Intel Xeon).", "Together these used 25 vCPU-minutes."]}}